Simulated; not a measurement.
{"formula": "La2AgAl5", "space_group": "Cmcm", "property": "optical response and colour of a metal", "method": {"name": "r²SCAN", "program": "dft", "known_error": "In our tests on 21 metals, its reflectance near 633 nm missed the measured one by 4 percentage points in the median, but by 19 to 28 in copper, TiN and AuAl₂, and in an earlier test by 38 in VN."}, "notes": ["The spectrum is that of independent particles, without local fields or spin–orbit coupling. The free electrons' damping isn't calculated, but taken as 0.1 eV. The transitions between bands are smeared by 0.1 eV, and their lifetimes, which would smooth peaks and dips, are left out.", "A reflectance is a flat surface's at normal incidence, and the colour is that of its mirror reflection in daylight. They and ε are means over polarisations. The film is free-standing and has that mean ε, and the sunlight is AM1.5G. The sphere is far smaller than the wavelength, and a value for a range is a mean over photon energy. The dip is the lowest clear local minimum from 390 to 750 nm, and its place is only rough.", "r²SCAN misplaces the f levels of La, so the transitions from or to them are unreliable.", "The lowest plasmon is taken as the first energy at which ε₁ rises through zero with an ε₂ under 2, or under 5 if that zero is sharp. The strongest peak of energy loss can lie far higher. Over 8 eV ε₁ often grazes zero, so the plasmon can be many eV wide, and another zero could have counted. Its energy hasn't been tested against measurement."], "structure": {"cell": {"a": 4.505, "b": 17.1, "c": 9.298}, "sites": [["La", "4a", 0, 0, 0], ["La", "4c", 0, 0.2029, 0.25], ["Ag", "4c", 0, 0.556, 0.25], ["Al", "4c", 0, 0.4042, 0.25], ["Al", "8f", 0, 0.1862, 0.6083], ["Al", "8f", 0, 0.3533, 0.5221]], "relaxed_in": "r²SCAN", "starting_structure": "a calculated one from the Alexandria database"}, "values": {"unscreened_plasma_energy_of_free_electrons_eV": 2.67, "least_unscreened_plasma_energy_over_polarisations_eV": 1.78, "polarisation_of_plasmon_and_onset": "along a", "lowest_plasmon_eV": 12.85, "interband_onset_eV": null, "reflectance_percent": {"450 nm": 60, "550 nm": 60, "633 nm": 62, "650 nm": 62}, "permittivity_at_633_nm": {"ε1": -4.5, "ε2": 28}, "dip_in_reflectance": {"wavelength_nm": 500, "reflectance_percent": 57}, "interband_ε2": {"0.5 eV": 73, "0.75 eV": 54, "1 eV": 39, "1.25 eV": 34, "1.5 eV": 33, "2 eV": 27, "3 eV": 17, "5 eV": 6.1}, "plasmonic_quality_−ε1/ε2_at_633_nm": 0.16, "colour_CIELAB": {"L*": 82, "a*": 3, "b*": 0, "C*": 3}, "sunlight_absorbed_by_an_opaque_piece_percent": 38, "daylight_through_a_10_nm_film_percent": 19, "width_of_hyperbolic_range_eV": 0.0, "absorption_of_a_small_sphere_in_water_um2_per_um3": {"400 to 700 nm": 12, "700 to 1350 nm": 4.1}, "mean_interband_ε2_from_800_to_2500_nm": 45}, "ground_state": {"method": "r²SCAN", "program": "dft", "energy_above_hull_meV_per_atom": 80, "magnetic_order": "none"}, "notes_on_the_results": {"notes": ["The free electrons' plasma energy is 2.67 eV (3.1 along a, 1.8 along b and 2.9 along c). The plasmon is given for light polarised along a, where the crystal conducts best. That polarisation's ε₁ first rises through zero at 0.99 eV, but with an ε₂ of 36 that is too damped to count as a plasmon. The lowest zero that is sharp, or has little loss, is the plasmon at 12.85 eV.", "For light polarised along a, the ε₂ of the transitions between bands is already over 1 at 0.3 eV, the lowest energy that is looked at, so no onset is given. A clear window, in which it stays under 1 just above the plasmon, is looked for only where the plasmon lies under 5 eV.", "At 633 nm, depending on the polarisation, it reflects 60% along a, 64% along b and 61% along c, a contrast of 5 points by the unrounded values.", "The absorption of a small sphere of it in water has no strong, clear peak between 0.5 and 5 eV, but rises to 85 μm² per μm³ by 5 eV. The sphere's plasmon needs ε₁ near −3.5 and a small ε₂.", "From 0.3 eV, the lowest energy that is looked at, to 1.50 eV, ε₁ is negative for one polarisation and positive for another, and that is the widest of several such stretches. But to count as hyperbolic it has to be larger in size than ε₂ in both, and no such range is 0.05 eV wide. Within that stretch it comes nearest at 0.44 eV, where ε is −31 + 86i along a, 23 + 82i along b and 0.52 + 86i along c."]}, "run_times": {"this_property": ["r²SCAN single point with independent-particle optics (16 atoms, 192 k-points, 96-point k-mesh for the optics, 207 bands, k·p interpolation between the k-points): 58 s on 16 vCPUs (AMD EPYC)."]}}